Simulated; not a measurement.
{"formula": "C6H13Cl2NO2PtS", "space_group": "P-1", "property": "band gap", "method": {"name": "HSE06, without phonons or spin–orbit coupling, but for the values that name the coupling", "program": "dft", "known_error": "In our tests on crystals of molecules or rare-gas atoms, HSE06's gap was 2 to 4.6 eV narrower than our G₀W₀'s and 3.8 narrower than one measured band gap, though 0.3 above one edge of absorption."}, "notes": ["If this gap lies between the filled and the empty d levels of Pt, excitations within that shell can absorb light far below it.", "The change that spin–orbit coupling makes to the gap is from HSE06 made self-consistent with it.", "Coordinates of k are in the reciprocal axes of the conventional cell."], "values": {"band_gap_eV": 4.52, "gap_type": "indirect", "valence_top_at": "zone-boundary point k = (0.5, 0, −0.5)", "conduction_bottom_at": "Γ", "least_direct_gap_eV": 4.69, "least_direct_gap_at": "Γ", "band_gap_with_spin_orbit_eV": 4.51, "least_direct_gap_with_spin_orbit_eV": 4.6}, "structure": {"cell": {"a": 7.82, "b": 8.356, "c": 10.13, "alpha": 106.86, "beta": 103.22, "gamma": 109.97}, "sites": [["N", "2i", 0.0882, 0.2435, 0.3705], ["H", "2i", 0.0189, 0.7246, 0.679], ["H", "2i", -0.0218, 0.2389, 0.5372], ["H", "2i", 0.1908, 0.5541, 0.3094], ["H", "2i", 0.2087, 0.2383, 0.575], ["H", "2i", 0.216, 0.5625, 0.7194], ["H", "2i", 0.203, 0.0769, 0.0982], ["H", "2i", 0.3151, 0.2998, 0.094], ["H", "2i", 0.3542, 0.7688, 0.5995], ["H", "2i", 0.4413, 0.611, 0.3943], ["H", "2i", 0.391, 0.7825, 0.0624], ["H", "2i", 0.461, 0.1797, 0.1355], ["H", "2i", 0.4644, 0.139, 0.7455], ["H", "2i", 0.4725, 0.3379, 0.8822], ["Pt", "2i", -0.0001, 0.0355, 0.7456], ["C", "2i", 0.1217, 0.3016, 0.53], ["C", "2i", 0.2146, 0.508, 0.608], ["C", "2i", 0.2898, 0.6186, 0.5443], ["C", "2i", 0.2949, 0.5403, 0.394], ["C", "2i", 0.3195, 0.1663, 0.0738], ["C", "2i", 0.4774, 0.2041, 0.8599], ["O", "2i", 0.2621, 0.3492, 0.351], ["O", "2i", 0.2777, 0.8732, 0.8555], ["S", "2i", 0.2718, 0.0549, 0.8832], ["Cl", "2i", 0.0918, 0.3471, 0.8777], ["Cl", "2i", 0.2902, 0.9899, 0.4049]], "relaxed_in": "r²SCAN+rVV10", "starting_structure": "a measured one from the Crystallography Open Database"}, "ground_state": {"method": "r²SCAN+rVV10", "program": "dft", "energy_above_hull_meV_per_atom": 299, "band_gap_eV": 3.47, "band_gap_with_spin_orbit_eV": 3.37, "magnetic_order": "none"}, "notes_on_the_results": {"notes": ["The remaining notes are on the crystal's structure and ground state.", "Its volume ends 7% smaller than in the measured structure from which it began. The calculation leaves out thermal and zero-point expansion."]}, "run_times": {"this_property": ["HSE06 single point with band energies, 2 runs (52 atoms): 34 s (8 k-points, bands at 1 k-point) and 38 s (12 k-points, bands at 6 k-points) on 16 vCPUs.", "HSE06+SOC single point with band energies (52 atoms, 8 k-points, bands at 1 k-point): 2.6 min on 32 vCPUs (Intel Xeon).", "Together these used 1.7 vCPU-hours."]}}